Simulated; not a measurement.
{"formula": "Sr3Zn3Si", "space_group": "C2/m", "property": "optical response and colour of a metal", "method": {"name": "r²SCAN", "program": "dft", "known_error": "In our tests on 21 metals, its reflectance near 633 nm missed the measured one by 4 percentage points in the median, but by 19 to 28 in copper, TiN and AuAl₂, and in an earlier test by 38 in VN."}, "notes": ["The spectrum is that of independent particles, without local fields or spin–orbit coupling. The free electrons' damping isn't calculated, but taken as 0.1 eV. The transitions between bands are smeared by 0.1 eV, and their lifetimes, which would smooth peaks and dips, are left out.", "A reflectance is a flat surface's at normal incidence, and the colour is that of its mirror reflection in daylight. They and ε are means over polarisations. The film is free-standing and has that mean ε, and the sunlight is AM1.5G. The sphere is far smaller than the wavelength, and a value for a range is a mean over photon energy. The dip is the lowest clear local minimum from 390 to 750 nm, and its place is only rough.", "The lowest plasmon is taken as the first energy at which ε₁ rises through zero with an ε₂ under 2, or under 5 if that zero is sharp. The strongest peak of energy loss can lie far higher. Over 8 eV ε₁ often grazes zero, so the plasmon can be many eV wide, and another zero could have counted. Its energy hasn't been tested against measurement."], "values": {"unscreened_plasma_energy_of_free_electrons_eV": 2.67, "least_unscreened_plasma_energy_over_polarisations_eV": 1.79, "polarisation_of_plasmon_and_onset": "in the direction in which the crystal conducts best", "lowest_plasmon_eV": 10.98, "interband_onset_eV": null, "reflectance_percent": {"450 nm": 45, "550 nm": 43, "633 nm": 47, "650 nm": 47}, "permittivity_at_633_nm": {"ε1": -1.0, "ε2": 12}, "dip_in_reflectance": {"wavelength_nm": 490, "reflectance_percent": 43}, "interband_ε2": {"0.5 eV": 37, "0.75 eV": 27, "1 eV": 28, "1.25 eV": 21, "1.5 eV": 16, "2 eV": 12, "3 eV": 10, "5 eV": 4.3}, "plasmonic_quality_−ε1/ε2_at_633_nm": 0.08, "colour_CIELAB": {"L*": 73, "a*": 4, "b*": 0, "C*": 4}, "sunlight_absorbed_by_an_opaque_piece_percent": 47, "daylight_through_a_10_nm_film_percent": 38, "width_of_hyperbolic_range_eV": 0.0, "absorption_of_a_small_sphere_in_water_um2_per_um3": {"400 to 700 nm": 22, "700 to 1350 nm": 8.0}, "mean_interband_ε2_from_800_to_2500_nm": 25}, "structure": {"cell": {"a": 11.523, "b": 4.434, "c": 15.709, "beta": 108.88}, "sites": [["Sr", "4i", 0.0328, 0, 0.3939], ["Sr", "4i", 0.1035, 0, 0.919], ["Sr", "4i", 0.2578, 0, 0.2405], ["Zn", "4i", 0.3326, 0, 0.4628], ["Zn", "4i", 0.4051, 0, 0.9213], ["Zn", "4i", 0.4413, 0, 0.7619], ["Si", "4i", 0.2618, 0, 0.6103]], "relaxed_in": "r²SCAN", "starting_structure": "a calculated one from the Alexandria database"}, "ground_state": {"method": "r²SCAN", "program": "dft", "energy_above_hull_meV_per_atom": 58, "magnetic_order": "none"}, "notes_on_the_results": {"notes": ["The free electrons' plasma energy is 2.67 eV (3.4 along b, 2.6 at 45° from c and 1.8 at 26° from a). The plasmon is given for light polarised in the direction in which the crystal conducts best. That polarisation's ε₁ first rises through zero at 2.15 eV, but with an ε₂ of 9.4 that is too damped to count as a plasmon. The lowest zero that is sharp, or has little loss, is the plasmon at 10.98 eV.", "For light polarised in the direction in which the crystal conducts best, the ε₂ of the transitions between bands is already over 1 at 0.3 eV, the lowest energy that is looked at, so no onset is given. A clear window, in which it stays under 1 just above the plasmon, is looked for only where the plasmon lies under 5 eV.", "At 633 nm, by axis, ε is −3.6 + 15i perpendicular to the bc plane, −0.27 + 11i along b and 0.86 + 11i along c. Depending on the polarisation, the reflectance runs from 43 to 54%, a contrast of 12 points by the unrounded values.", "The absorption of a small sphere of it in water has no strong, clear peak between 0.5 and 5 eV, but rises to 105 μm² per μm³ by 5 eV. The sphere's plasmon needs ε₁ near −3.5 and a small ε₂.", "From 1.89 eV to 2.79 eV, ε₁ is negative for one polarisation and positive for another, and that is the widest of several such stretches. But to count as hyperbolic it has to be larger in size than ε₂ in both, and no such range is 0.05 eV wide. Within that stretch it comes nearest at 2.32 eV, where ε is −3.0 + 11i perpendicular to the bc plane and 2.4 + 12i along c."]}, "run_times": {"this_property": ["r²SCAN single point with independent-particle optics (14 atoms, 200 k-points, 100-point k-mesh for the optics, 206 bands, k·p interpolation between the k-points): 72 s on 16 vCPUs (AMD EPYC)."]}}